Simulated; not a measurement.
{"formula": "La5CuGa4", "space_group": "P4/mmm", "property": "orbital make-up of the electronic states", "method": {"name": "r²SCAN, with Löwdin's projections of the states", "program": "our DFT code", "known_error": "In our tests on 61 crystals, our DFT code and VASP agreed within 0.05 eV on a centre and 1 point on a share nine times in ten, but another choice of orbitals often changes a share by 10 to 60% of itself, and typically moves a centre by 0.1 eV, or by 0.3 for an early metal's d and 0.7 for a metal's p."}, "notes": ["Our DFT code projects the states on free atoms' orbitals, made orthogonal by Löwdin's method, and our own script averages over energy, so counts and shares are approximate.", "A shell's centre is the mean energy of the middle 80% of its filled states, over all its element's atoms, and its marks are the means around their 10% and 90% points. Its count includes its share of the bonds, so a formally empty shell has one too.", "Energies are from the Fermi level, and states are counted down to −12 eV, or −17 for La 5d, Ga 4s and Ga 4p. A shell may have gaps between its marks, so its centre is a mean and needn't be a level. Weight in a distant band can pull a mark far out, and the centre too.", "Densities of states are of both spins, and are converged to about 5%, except beside narrow peaks and in dips. Those at the Fermi level are averaged over about 0.1 eV, so beside a steep edge they take in its tail.", "The rest of the states lies in shells that aren't named, such as most elements' outer s, or in no orbital, as between the atoms. Most metals' empty p shells aren't projected on, so their neighbours' counts and shares take in part of that weight.", "The d shell of La is wide enough to take in part of the neighbours' states, so its weight in the filled states and at the Fermi level can be too high.", "The f shell of La is empty in the free atom, so its count is mixed in from other states, and its weight in the filled states and at the Fermi level depends much on the projection."], "values": {"filled_shells": {"La 5d": {"electrons_per_atom": 2.2, "centre_eV": -1.83, "lower_mark_eV": -5.7, "upper_mark_eV": -0.2}, "La 4f": {"electrons_per_atom": 0.2, "centre_eV": -1.05, "lower_mark_eV": -3.7, "upper_mark_eV": -0.2}, "Cu 3d": {"electrons_per_atom": 9.7, "centre_eV": -2.87, "lower_mark_eV": -3.1, "upper_mark_eV": -2.5}, "Ga 4s": {"electrons_per_atom": 1.2, "centre_eV": -5.85, "lower_mark_eV": -6.6, "upper_mark_eV": -4.1}, "Ga 4p": {"electrons_per_atom": 1.9, "centre_eV": -1.39, "lower_mark_eV": -3.4, "upper_mark_eV": -0.3}}, "states_at_the_fermi_level_per_eV_per_atom": 0.77, "mean_states_per_eV_per_atom_in_ranges_from_the_fermi_level": {"−1.5 to 0 eV": 0.76, "−0.3 to 0 eV": 0.96, "0 to 0.3 eV": 0.55, "0 to 1.5 eV": 1.02}, "shares_at_the_fermi_level_percent": {"La 5d": 57, "Ga 4p": 25, "La 4f": 7, "Cu 3d": 2, "Ga 4s": 2, "the rest": 6}, "states_at_the_fermi_level_per_eV_per_atom_of_its_element": {"La 5d": 0.89, "La 4f": 0.1, "Cu 3d": 0.18, "Ga 4s": 0.036, "Ga 4p": 0.49}}, "structure": {"cell": {"a": 3.701, "c": 19.216}, "sites": [["La", "1a", 0, 0, 0], ["La", "2g", 0, 0, 0.2028], ["La", "2g", 0, 0, 0.4038], ["Cu", "1d", 0.5, 0.5, 0.5], ["Ga", "2h", 0.5, 0.5, 0.1011], ["Ga", "2h", 0.5, 0.5, 0.306]], "relaxed_in": "r²SCAN", "starting_structure": "a calculated one from the Alexandria database"}, "ground_state": {"method": "r²SCAN", "program": "our DFT code", "energy_above_hull_meV_per_atom": 79, "magnetic_order": "none"}, "notes_on_the_results": {"notes": ["Within 1.5 eV of the Fermi level the density of states, per eV and atom and averaged over about 0.1 eV, is highest (1.62) at +1.30 eV. Within 1.5 eV of the Fermi level it is lowest (0.49) at +0.45 eV."]}, "run_times": {"this_property": ["Our DFT code, r²SCAN single point with density of states (10 atoms, 300 k-points, 1,296-point k-mesh for the density of states): 25 s on 16 vCPUs (AMD EPYC)."]}}